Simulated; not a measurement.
{"formula": "MnNiPtAl", "space_group": "I-4m2", "property": "orbital make-up of the electronic states", "method": {"name": "r²SCAN, with Löwdin's projections of the states", "program": "our DFT code", "known_error": "In our tests on 61 crystals, our DFT code and VASP agreed within 0.05 eV on a centre and 1 point on a share nine times in ten, but another choice of orbitals often changes a share by 10 to 60% of itself, and typically moves a centre by 0.1 eV, or by 0.3 for an early metal's d and 0.7 for a metal's p."}, "notes": ["Our DFT code projects the states on free atoms' orbitals, made orthogonal by Löwdin's method, and our own script averages over energy, so counts and shares are approximate.", "A shell's centre is the mean energy of the middle 80% of its filled states, over all its element's atoms, and its marks are the means around their 10% and 90% points. Its count includes its share of the bonds, so a formally empty shell has one too.", "Energies are from the Fermi level, and states are counted down to −12 eV, or −17 for Al 3p. A shell may have gaps between its marks, so its centre is a mean and needn't be a level. Weight in a distant band can pull a mark far out, and the centre too.", "Densities of states are of both spins, and are converged to about 5%, except beside narrow peaks and in dips. Those at the Fermi level are averaged over about 0.1 eV, so beside a steep edge they take in its tail.", "The rest of the states lies in shells that aren't named, such as most elements' outer s, or in no orbital, as between the atoms. Most metals' empty p shells aren't projected on, so their neighbours' counts and shares take in part of that weight.", "These states are calculated without spin–orbit coupling, which would split Pt 5d.", "The remaining notes are on the crystal's structure and ground state.", "r²SCAN can give a metal moments that are too large, or that the real one lacks, and can choose the wrong order."], "structure": {"cell": {"a": 3.977, "c": 6.768}, "sites": [["Mn", "2a", 0, 0, 0], ["Ni", "2c", 0, 0.5, 0.25], ["Pt", "2d", 0, 0.5, 0.75], ["Al", "2b", 0, 0, 0.5]], "relaxed_in": "r²SCAN", "starting_structure": "a calculated one from the Alexandria database"}, "values": {"filled_shells": {"Mn 3d": {"electrons_per_atom": 5.6, "centre_eV": -3.08, "lower_mark_eV": -5.4, "upper_mark_eV": -1.3}, "Ni 3d": {"electrons_per_atom": 8.9, "centre_eV": -2.26, "lower_mark_eV": -4.1, "upper_mark_eV": -1.3}, "Pt 5d": {"electrons_per_atom": 9.0, "centre_eV": -4.41, "lower_mark_eV": -6.1, "upper_mark_eV": -2.0}, "Al 3p": {"electrons_per_atom": 2.6, "centre_eV": -4.25, "lower_mark_eV": -7.3, "upper_mark_eV": -1.0}}, "states_at_the_fermi_level_per_eV_per_atom": 0.31, "mean_states_per_eV_per_atom_in_ranges_from_the_fermi_level": {"−1.5 to 0 eV": 0.51, "−0.3 to 0 eV": 0.31, "0 to 0.3 eV": 0.37, "0 to 1.5 eV": 0.44}, "shares_at_the_fermi_level_percent": {"Ni 3d": 24, "Al 3p": 23, "Mn 3d": 19, "Pt 5d": 14, "the rest": 19}, "states_at_the_fermi_level_per_eV_per_atom_of_its_element": {"Mn 3d": 0.23, "Ni 3d": 0.3, "Pt 5d": 0.17, "Al 3p": 0.29}}, "ground_state": {"method": "r²SCAN", "program": "our DFT code", "energy_above_hull_meV_per_atom": 6, "magnetic_order": "ferromagnetic"}, "notes_on_the_results": {"notes": ["Within 1.5 eV of the Fermi level the density of states, per eV and atom and averaged over about 0.1 eV, is highest (1.76) at the lower end of that range. Within 1.5 eV of the Fermi level it is lowest (0.30) at +0.45 eV."]}, "run_times": {"this_property": ["Our DFT code, r²SCAN single point with density of states (4 atoms, 11×11×11 k-mesh, 19×19×19 k-mesh for the density of states, spin-polarised): 31 s on 16 vCPUs (AMD EPYC)."]}}